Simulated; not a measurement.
{"formula": "C3H3F3NNaO3S", "space_group": "Pnma", "property": "lattice thermal conductivity", "of": {"temperature_K": 300}, "method": {"name": "the phonons' Boltzmann equation with three-phonon, four-phonon and isotope scattering, and wave-like tunnelling between branches, on forces from r²SCAN+rVV10", "program": "The DFT code, phono3py 4.13 and FourPhonon 1.3, with our own scripts for the force constants", "known_error": "In our tests near 300 K, some in PBEsol, crystals that were too anharmonic for this method or had imaginary modes came out at 0.3 to 4 times the measured value."}, "notes": ["An element's sites are numbered in the order in which the structure lists them.", "Wavevectors q are in the reciprocal axes of the conventional cell.", "The remaining notes are on the crystal's structure and ground state.", "The gap in r²SCAN+rVV10 is typically 20 to 30% too narrow, by our tests."], "caution": "Some of these results are doubtful; see the notes after them.", "values": {"conductivity_W_per_m_K": null}, "structure": {"cell": {"a": 19.853, "b": 7.503, "c": 4.81}, "sites": [["Na", "4a", 0, 0, 0], ["C", "4c", 0.1157, 0.25, 0.3592], ["C", "4c", 0.1674, 0.25, 0.5695], ["C", "4c", 0.3328, 0.25, 0.8653], ["O", "4c", 0.4606, 0.25, 0.7554], ["O", "8d", 0.0776, 0.5866, 0.6653], ["N", "4c", 0.0749, 0.25, 0.1881], ["H", "4c", 0.2166, 0.25, 0.4703], ["H", "8d", 0.1617, 0.1314, 0.6983], ["S", "4c", 0.4195, 0.25, 0.0056], ["F", "4c", 0.2873, 0.25, 0.0716], ["F", "8d", 0.1781, 0.6055, 0.2084]], "relaxed_in": "r²SCAN+rVV10", "starting_structure": "a measured one from the Crystallography Open Database"}, "ground_state": {"method": "r²SCAN+rVV10", "program": "dft", "energy_above_hull_meV_per_atom": 282, "magnetic_order": "none"}, "notes_on_the_results": {"notes": ["The conductivity isn't settled, since at 300 K the calculated widths of its phonons are on average 72.7% of their frequencies, counting none as over 100%, and we trust this perturbation theory only up to 8%. Without four-phonon scattering, whose calculated rates are unsure once they are so high, the mean width would be 17.6%. The fitted force constants give no imaginary phonon.", "The mesh of phonons is too coarse for it. Much of the heat would pass by tunnelling between modes, which this method overestimates in a crystal of weakly bound layers, chains or molecules. The solution itself came to 1.85 W/(m K), as a mean over directions. That and the figures below may be far off, and count as no values. In our tests, crystals that were too anharmonic mostly came out at 0.4 to 0.9 times their measured conductivities, but CuI at 4 times. The force constants were fitted to the forces in 36 randomly displaced supercells, with Born charges found by perturbation theory with r²SCAN.", "By direction, the solution came to 0.76 W/(m K) along a, 3.12 along b and 1.68 along c. The lowest isn't settled, since much of it is tunnelling between modes, which this method overestimates across weakly bound layers or chains.", "The heat capacity is 1.99 MJ/(m³ K). In displacements as large as classical thermal motion's, the cubic forces are 15% of the harmonic ones. The strongest bonds set that figure, which says little of a loosely held atom. Over all the modes, most of which carry little heat, the phonons' widths are on average 72.7% of their frequencies, and would be 17.6% without four-phonon scattering. Four-phonon collisions make 47% of the scattering of those that carry the heat.", "Half of the heat is carried by phonons below 220 cm⁻¹, and nine tenths below 639, in a spectrum that reaches 3152 and whose widest gap runs from 1458 to 2317. Half is carried by free paths of over 0.49 nm, in modes that hold 0.36% of the heat capacity. Half is carried by phonons that are faster than 1.1 km/s, and half by those that live longer than 0.52 ps. These medians follow whichever modes still carry the heat, so more scattering can raise them.", "By frequency, in steps of 200 cm⁻¹ from zero, the shares of the heat are 47, 11, 4, 31, 0, 1 and 6%. By branch, counted from the lowest at each wavevector, the first 6 carry 3, 0, 5, 27, 3 and 0%, and the other 174 together 62%.", "These are the 8 modes with the largest shares of the heat on this mesh of 63 wavevectors, each with its number of equivalent wavevectors, its frequency, speed and lifetime, and their joint share: branch 4 at q = (1/3, 0, 0), ×2, 19 cm⁻¹, 3.3 km/s, 0.80 ps, 16.8%; branch 112 at q = (1/3, 0, 1/7), ×4, 639 cm⁻¹, 1.1 km/s, 2.7 ps, 9.0%; branch 4 at q = (0, 0, 1/7), ×2, 31 cm⁻¹, 2.0 km/s, 0.30 ps, 5.4%; branch 3 at q = (1/3, 0, 0), ×2, 14 cm⁻¹, 2.4 km/s, 0.46 ps, 5.2%; branch 4 at q = (1/3, 0, 1/7), ×4, 23 cm⁻¹, 1.8 km/s, 0.26 ps, 4.5%; branch 5 at q = (1/3, 0, 0), ×2, 26 cm⁻¹, 1.7 km/s, 0.36 ps, 3.0%; branch 109 at q = (1/3, 0, 1/7), ×4, 628 cm⁻¹, 1.3 km/s, 0.53 ps, 2.5%; branch 1 at q = (1/3, 0, 1/7), ×4, 19 cm⁻¹, 1.8 km/s, 0.10 ps, 2.5%. The modes nearest Γ also stand for the longer waves that the mesh misses, so their shares, and those of the lowest frequencies, depend on the mesh. The four-phonon rates are sampled at random, so the lifetime and share of a mode that is scattered mostly that way can be far off.", "It would be 4% higher without four-phonon scattering, the same with one isotope of each element, and the same by relaxation times. Tunnelling between modes gives 100% of it, or 1.8 W/(m K), which is left out of the shares of the heat above. In grains of 100 nm, whose walls scatter every phonon, it is 1.85 W/(m K), or 100% as much. That includes 1.8 W/(m K) of tunnelling, which was calculated again with the walls' scattering added to the modes' widths. Of the heat in those grains, tunnelling aside, half is carried below 220 cm⁻¹ and nine tenths below 639, and the lowest three branches carry 8%. Tunnelling isn't calculated again for the mean values without four-phonon scattering and with one isotope of each element, but is held at 1.8 W/(m K).", "By the fitted force constants, the lowest optical mode at Γ is 6 cm⁻¹, moving the atoms mostly along b, with 25% of its kinetic energy on O (16% on O2), 23% on F (16% on F2), 17% on C, 16% on S and 12% on Na; and the lowest mode of the waves that double the cell, at q = (1/2, 0, 0), is 4 cm⁻¹, moving the atoms mostly along b, with 25% of its kinetic energy on F (17% on F2), 23% on O (15% on O2), 17% on C, 16% on S and 11% on Na. Under 40 cm⁻¹ the fit can be off by tens of cm⁻¹, and can hide a weak instability. A mode can be low because its atoms are heavy, so these shares needn't show which atom is held most loosely.", "At 300 K its phonons are strongly damped. Heat then also shifts their frequencies, which is left out, and can change the value by a third or more. The widths and the four-phonon share may be too high, and the conductivity too low, since the crystal has stiff bonds, with phonons up to 3152 cm⁻¹, and where such bonds swing, as in a molecular ion, this method can overstate four-phonon scattering. Hydrogen's zero-point motion is large, and its effect on the force constants is left out. In our test, r²SCAN gave LiH 1.5 times its measured conductivity, and NaH 3 times a pressed pellet's.", "In its harmonic spectrum, by frozen waves, a mode at Γ or on the zone's boundary is too soft, beside the calculation's noise, to be sure of its frequency or that it's real.", "The remaining notes are on the crystal's structure and ground state.", "Its volume ends 5% smaller than in the measured structure from which it began. The calculation leaves out thermal and zero-point expansion."]}, "run_times": {"this_property": ["Drawing of randomly displaced supercells: 7 s on 4 vCPUs (AMD EPYC).", "r²SCAN+rVV10 single point, 40 runs: from 10 s (180 atoms, 2 k-points) to 1.9 min (300 atoms, 2 k-points) on 16 vCPUs, summing to 27 min.", "r²SCAN DFPT permittivity and Born charges with their ground state (60 atoms, 18 k-points, further k-points of its own for the field's response): 23 s on 16 vCPUs (AMD EPYC).", "phono3py and FourPhonon, phonon Boltzmann transport with three-phonon scattering and randomly sampled four-phonon processes, after a fit of force constants to given forces (60 atoms, 63 three-phonon q-points): 12 min on 16 vCPUs (Intel Xeon).", "Together these used 10 vCPU-hours."]}}